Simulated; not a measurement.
{"formula": "SrPd2Zn2", "space_group": "I4/mmm", "property": "plasma frequency and Fermi velocity", "method": {"name": "r²SCAN", "program": "The DFT code and BoltzTraP2 26.3.1", "known_error": "In our tests on 28 metals, its plasma frequencies missed the measured ones by 13% in the median and were mostly too high, most of all in the magnets Fe and FeSn, at 1.7 and 2.6 times the measured."}, "notes": ["BoltzTraP2 interpolated the bands from 684 irreducible k-points. The sums over the Fermi surface are at 300 K, without spin–orbit coupling. The plasma frequency is Drude's, unscreened. All electrons are taken to have one mean free path λ, which isn't calculated. Correlations that make electrons heavier are left out."], "values": {"plasma_frequency_eV": 4.3, "rms_fermi_velocity_1e5_m_per_s": 6.37, "resistivity_times_mean_free_path_1e-16_ohm_m2": 19.2, "lowest_plasma_frequency_eV": 3.53, "highest_plasma_frequency_eV": 4.64, "resistivity_times_mean_free_path_along_best_axis_1e-16_ohm_m2": 17.5, "resistivity_times_mean_free_path_along_worst_axis_1e-16_ohm_m2": 24.0}, "structure": {"cell": {"a": 4.294, "c": 21.368}, "sites": [["Sr", "4e", 0, 0, 0.1303], ["Pd", "4d", 0, 0.5, 0.25], ["Pd", "4e", 0, 0, 0.434], ["Zn", "4c", 0, 0.5, 0], ["Zn", "4e", 0, 0, 0.3141]], "relaxed_in": "r²SCAN", "starting_structure": "a calculated one from the Alexandria database"}, "ground_state": {"method": "r²SCAN", "program": "dft", "energy_above_hull_meV_per_atom": 16, "magnetic_order": "none"}, "notes_on_the_results": {"notes": ["The plasma frequency is 4.64 eV in the ab plane and 3.53 along c, with a root mean square of 4.30. On their own k-mesh, these sums have 0.34 states per eV and atom at the Fermi level.", "The resistivity times λ is 17.5 × 10⁻¹⁶ Ω m² in the ab plane and 24.0 along c, with a harmonic mean of 19.2."]}, "run_times": {"this_property": ["r²SCAN single point with band energies (10 atoms, 243 k-points, bands at 60 k-points): 21 s on 4 vCPUs (AMD EPYC).", "r²SCAN single point with band energies, 6 runs (10 atoms, 243 k-points): from 10 s (bands at 320 k-points) to 22 s (bands at 684 k-points) on 16 vCPUs (AMD EPYC), summing to 84 s.", "BoltzTraP2, band interpolation and Boltzmann transport, 4 runs (10 atoms): from 9 s (9 bands, 244 irreducible k-points) to 14 s (9 bands, 60 irreducible k-points) on 4 vCPUs (AMD EPYC), summing to 45 s.", "Together these used 27 vCPU-minutes."]}}